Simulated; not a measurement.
{"formula": "RbUS4", "space_group": "C2/c", "property": "band gap", "method": {"name": "HSE06, without phonons or spin–orbit coupling", "program": "dft", "known_error": "We have no test on such magnets, and in our tests on four magnetic dioxides of actinides HSE06 missed the measured gap by 0.3 eV on average."}, "notes": ["HSE06's band edges were sought on its k-mesh, at points where the ground state's bands lie at or near their edges, and where its own levels pointed to a narrower gap. So a place that symmetry doesn't fix is usually taken from those bands, and is only rough.", "Spin–orbit coupling, which is left out, splits a partly filled f shell, and may change this gap markedly.", "Coordinates of k are in the reciprocal axes of the conventional cell.", "The remaining notes are on the crystal's structure and ground state.", "A partly filled 5f shell has several states in r²SCAN, and a calculation can end in one that is up to 0.1 eV per atom above the lowest, with another gap and another ranking of the magnetic orders.", "The ground state's moments on uranium are the spins alone, without the orbital moments that spin–orbit coupling brings. The real moments on uranium, and their order, may be quite different, or they may vanish.", "r²SCAN puts the filled 5f levels of uranium too high and the empty ones too low, so the real gap may be much wider than r²SCAN's.", "r²SCAN+rVV10 can choose the wrong magnetic order, or give one to a crystal that really has none."], "caution": "The crystal's structure or ground state is in some doubt; see the notes after the results.", "values": {"band_gap_eV": 1.77, "gap_type": "indirect", "valence_top_at": "near k = (0.67, 0, 0.33)", "conduction_bottom_at": "Γ", "least_direct_gap_eV": 1.85, "least_direct_gap_at": "near k = (0.21, 0.08, −0.23)", "band_gap_with_spin_orbit_eV": null}, "structure": {"cell": {"a": 9.692, "b": 10.573, "c": 7.105, "beta": 106.2}, "sites": [["Rb", "4e", 0, 0.1436, 0.25], ["U", "4e", 0, 0.5848, 0.25], ["S", "8f", 0.1043, 0.185, 0.8421], ["S", "8f", 0.1498, 0.4212, 0.4947]], "relaxed_in": "r²SCAN+rVV10", "starting_structure": "a calculated one from the Alexandria database"}, "ground_state": {"method": "r²SCAN+rVV10", "program": "dft", "energy_above_hull_meV_per_atom": 101, "band_gap_eV": 1.06, "band_gap_with_spin_orbit_eV": 0.85, "magnetic_order": "antiferromagnetic"}, "notes_on_the_results": {"notes": ["HSE06 with spin–orbit coupling isn't set up here for magnets. The change that the coupling makes in r²SCAN+rVV10 would leave a gap of 1.57 eV, but what it does to this partly filled shell there needn't hold in HSE06.", "The remaining notes are on the crystal's structure and ground state.", "The crystal's relaxation moved far from the starting structure."]}, "run_times": {"this_property": ["HSE06 single point with band energies, 2 runs (12 atoms, 3×3×3 k-mesh, bands at 8 k-points, spin-polarised): 3.6 to 5.5 min each on 16 vCPUs (AMD EPYC).", "PBEsol+U single point, 2 runs (12 atoms, 8 k-points, spin-polarised): 9 to 14 s each on 4 vCPUs (AMD EPYC).", "PBEsol+U search for the lowest filling of the orbitals (12 atoms, 8 k-points, spin-polarised, light settings): 19 s on 4 vCPUs (AMD EPYC).", "Together these used 2.5 vCPU-hours."]}}